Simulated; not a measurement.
{"molecule": "MoBr2(CO)4", "what": "The cross section and rate for the ionisation of dibromotetracarbonylmolybdenum by electrons, with its polarisability, in the gas", "formula": "C4Br2MoO4", "ligands": {"CO": "carbonyl"}, "about": "Each species is calculated as one molecule in vacuum, in its lowest form found. Molecules are chosen to fill series, and some have never been made.", "series": ["The ions of MBr2(CO)4, in the gas", "The ions of MoBrₙ(CO)4, in the gas", "The ions of MoBr2(CO)ₙ, in the gas"], "method": {"structure": "The lowest form found of the neutral, a triplet, from starts that the learned potential OrbMol-v2 proposed. It was relaxed in ωB97X-D3(BJ), in PySCF.", "cross_section": "The binary-encounter-Bethe (BEB) model of Kim and Rudd (Phys. Rev. A 50, 3954), a formula with no fitted constant, on the binding and kinetic energies of Hartree–Fock orbitals from PySCF 2.15.1. Those are in def2-TZVP. The level with the largest share (80%) of the orbital that ωB97X-D3(BJ)'s ion lacks is moved to ωB97M-V's vertical ionisation energy, as is any that lies above that, and the others keep Hartree–Fock's energies, which are often too deep. The rates depend strongly on those levels, so they're rougher than the peak. It's the total over all the ions that a collision gives, but leaves out excitation followed by autoionisation. Orbitals of like energies are listed together. Atoms beyond Ne have that basis uncontracted, and SBKJC core potentials, after Huo and Kim (Chem. Phys. Lett. 319, 576). Ionisation from those cores is left out.", "on_G₀W₀'s_levels": "The same sum, on ωB97X-D3(BJ)'s orbitals in that basis, with their binding energies from PySCF's G₀W₀ (density-fitted, by analytic continuation), and with no level moved. Each estimates a band of the photoelectron spectrum, without spin–orbit coupling, though beyond about 20 eV a real band often breaks up into satellites. Levels that DFT puts deeper than 40 eV only keep DFT's energies, and are marked so. A level's make-up is Löwdin's, in the free atoms' orbitals. Each spin has levels of its own, which only roughly stand for the ion's multiplets.", "dipole_and_polarisability": "ωB97M-V without its VV10 term, in PySCF, with all electrons in x2c-TZVPPall and diffuse functions. The polarisability is the electronic part alone, from the dipole in small static fields."}, "checks_against_measurements": ["On 1 measured peak cross section of a transition metal's compound, BEB on Hartree–Fock's levels is off by 0.30 Å² (2.0%), but that is too few to judge. BEB on G₀W₀'s levels is off by 9.7%.", "The rates, and the cross sections away from the peak, aren't checked.", "On 23 measured first photoelectron bands of transition metals' compounds (mostly closed shells), G₀W₀ is off by a mean of 0.25 eV (2.6%) and at most 0.7 eV, which passes the limit of 5% that was set beforehand. Their deeper levels aren't checked.", "On 16 measured polarisabilities (of hydrides, halides, three metallocenes and OsO4), ωB97M-V is off by a mean of 0.31 Å³ (3.6%), which passes the limit of 6% that was set beforehand, as do its trends. It had no case like this one, so this counts as unchecked."], "vertical_ionisation_energy_eV": {"ωB97M-V": 8.19, "PBE0-D3(BJ)": 8.16, "r²SCAN-D4": 8.09, "B2GP-PLYP-D3(BJ)": 7.97}, "Hartree–Fock_orbitals_[binding_eV,kinetic_eV,electrons]": [[9.6, 43.9, 1], [9.8, 34.3, 2, "moved to the ionisation energy"], [10.6, 18.7, 2], [11.2, 18.6, 4], [11.2, 48.5, 1], [11.4, 20.9, 2], [12.9, 21.4, 1], [13.2, 22.6, 1], [13.4, 38.1, 2], [17.5, 49.3, 4], [18.5, 53.6, 10], [18.8, 52.6, 4], [18.9, 49.0, 4], [19.9, 46.7, 2], [23.1, 70.5, 7], [23.4, 64.4, 1], [27.0, 13.8, 3], [27.4, 13.4, 1], [42.5, 78.5, 8], [49.2, 50.3, 1], [50.3, 49.7, 2], [53.5, 49.4, 3], [81.6, 33.0, 1], [84.3, 32.6, 1], [310.7, 436.1, 8], [563.4, 794.4, 8]], "BEB_cross_section_Å²": {"10 eV": 0.396, "12 eV": 1.43, "15 eV": 4.05, "20 eV": 8.04, "30 eV": 14.8, "50 eV": 20.5, "70 eV": 22.0, "100 eV": 21.7, "200 eV": 17.6, "500 eV": 10.6, "1000 eV": 6.5}, "its_peak": {"eV": 78, "Å²": 22.1}, "BEB_rate_coefficient_for_Maxwellian_electrons_m³_per_s": {"kT = 2 eV": {"value": 7.8e-16, "with_the_methods'_highest_and_lowest_ionisation_energies": [7.8e-16, 8.4e-16]}, "kT = 3 eV": {"value": 5.4e-15, "with_the_methods'_highest_and_lowest_ionisation_energies": [5.4e-15, 5.7e-15]}, "kT = 5 eV": {"value": 3.1e-14, "with_the_methods'_highest_and_lowest_ionisation_energies": [3.1e-14, 3.2e-14]}, "kT = 10 eV": {"value": 1.5e-13, "with_the_methods'_highest_and_lowest_ionisation_energies": [1.5e-13, 1.6e-13]}}, "on_G₀W₀'s_levels": {"G₀W₀_levels_[binding_eV,kinetic_eV,electrons,make-up]": [[8.2, 40.4, 2, "50% Br 4p, 45% Mo 4d"], [8.8, 47.1, 1, "69% Mo 4d, 20% O 2p"], [9.4, 48.6, 1, "73% Mo 4d"], [9.8, 19.6, 2, "96% Br 4p"], [10.3, 19.7, 2, "97% Br 4p"], [10.6, 21.0, 4, "86% Br 4p"], [11.3, 30.5, 2, "49% Br 4p, 42% Mo 4d"], [12.0, 23.2, 1, "71% Br 4p, 23% Mo 4d"], [12.2, 24.1, 1, "68% Br 4p, 25% Mo 4d"], [15.0, 49.7, 4, "42% C 2s, 30% C 2p"], [16.3, 50.0, 2, "30% Mo 4d, 23% C 2s"], [17.0, 54.5, 14, "67% O 2p, 29% C 2p"], [17.1, 50.8, 4, "48% O 2p, 28% C 2p"], [19.8, 71.4, 6, "56% O 2p, 21% O 2s"], [20.1, 61.9, 2, "38% O 2p, 25% C 2s"], [23.2, 14.0, 4, "92% Br 4s"], [36.0, 79.7, 8, "57% O 2s"], [45.5, 49.9, 3, "97% Mo 4p", "DFT's"], [46.8, 49.7, 3, "97% Mo 4p", "DFT's"], [73.3, 33.1, 2, "95% Mo 4s", "DFT's"], [284.0, 435.3, 8, "99% C 1s", "DFT's"], [526.5, 793.7, 8, "100% O 1s", "DFT's"]], "BEB_cross_section_Å²": {"10 eV": 0.491, "12 eV": 2.21, "15 eV": 5.37, "20 eV": 10.5, "30 eV": 18.4, "50 eV": 24.5, "70 eV": 25.9, "100 eV": 25.3, "200 eV": 20.3, "500 eV": 12.1, "1000 eV": 7.37}, "its_peak": {"eV": 74, "Å²": 25.9}, "BEB_rate_coefficient_for_Maxwellian_electrons_m³_per_s": {"kT = 2 eV": 1.1e-15, "kT = 3 eV": 7.3e-15, "kT = 5 eV": 4.1e-14, "kT = 10 eV": 1.9e-13}, "agreement": "Its first level, at 8.16 eV, is 2% below ωB97M-V's vertical ionisation energy without its spin–orbit shift. Its peak is 18% above that on Hartree–Fock's levels, and its rate at kT = 3 eV is 35% above theirs."}, "in_ωB97M-V": {"dipole_moment_D": 0.0, "mean_polarisability_Å³": 22.5}, "atoms_in_ωB97X-D3(BJ)_Å": "Mo 0.000 0.000 0.000; Br -0.460 -0.238 2.441; Br 0.460 0.237 -2.441; C 0.342 -2.076 -0.137; O 0.525 -3.186 -0.210; C 2.043 0.312 0.418; O 3.135 0.481 0.643; C -2.043 -0.311 -0.418; O -3.135 -0.479 -0.642; C -0.342 2.076 0.137; O -0.524 3.186 0.210", "run_times": ["ωB97X-D3(BJ) relaxations of a neutral species, with its vibrations, and its single points in four functionals and with spin–orbit coupling, and its ions at that structure, its Hartree–Fock orbitals and its dipole in small fields, in PySCF (11 atoms): 4,110 s on 16 vCPUs (AMD EPYC).", "ωB97X-D3(BJ) single points of a neutral and its cation, with the neutral's Hartree–Fock orbitals and G0W0 levels, in PySCF (11 atoms): 841 s on 16 vCPUs (AMD EPYC)."]}